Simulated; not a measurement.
{"formula": "Tl2NpSnS4", "space_group": "P2/m", "property": "Mössbauer parameters", "of": {"nucleus": "119Sn"}, "method": {"name": "r²SCAN+rVV10", "program": "dft", "known_error": "In our tests its isomer shifts missed 27 measured ones by 0.12 mm/s on average, and its splittings were typically a quarter off, and too large for tin(II)."}, "notes": ["The parameters are for atoms at rest. Velocities are for the γ ray of 23.87 keV. The splitting has the sign of eQVzz, for the excited level's tabulated quadrupole moment Q of −132 mb (Stone, IAEA, INDC(NDS)-0833, 2021).", "The hyperfine field rests on the calculated magnetic order, leaves out its orbital and dipolar parts, and isn't given as a value. At Sb in Pd₂MnSb it was 15% too large (Phys. Rev. C 13, OSTI 7362589).", "The isomer shift is against CaSnO₃ or SnO₂, from the density at the nucleus by a straight line that is fitted to the measured shifts of 27 sites. How well it ranks similar crystals hasn't been tested.", "Spin–orbit coupling is left out, which can move the gradients at and beside Tl, Np and Sn. In our tests it moved some heavy elements' by next to nothing, and Bi's in Bi₂Se₃ by over half.", "The gradients are those of the magnetic state, whose order, uneven filling of the orbitals or slight distortion can give a site a gradient or an asymmetry that the structure's symmetry forbids.", "The remaining notes are on the crystal's structure and ground state.", "A partly filled 5f shell has several states in r²SCAN, and a calculation can end in one that is up to 0.1 eV per atom above the lowest, with another gap and another ranking of the magnetic orders.", "The ground state's moments on neptunium are the spins alone, without the orbital moments that spin–orbit coupling brings. The real moments on neptunium, and their order, may be quite different, or they may vanish.", "r²SCAN puts the filled 5f levels of neptunium too high and the empty ones too low, so the real gap may be much wider than r²SCAN's.", "r²SCAN+rVV10 can choose the wrong magnetic order, or give one to a crystal that really has none."], "structure": {"cell": {"a": 7.178, "b": 4.073, "c": 7.619, "beta": 107.32}, "sites": [["Tl", "1a", 0, 0, 0], ["Tl", "1e", 0.5, 0.5, 0], ["Np", "1f", 0, 0.5, 0.5], ["Sn", "1g", 0.5, 0, 0.5], ["S", "2m", 0.2213, 0, 0.7001], ["S", "2n", 0.2454, 0.5, 0.298]], "relaxed_in": "r²SCAN+rVV10", "starting_structure": "a calculated one from the Alexandria database"}, "values": {"sites": {"Sn": {"isomer_shift_mm_per_s": 3.83, "quadrupole_splitting_mm_per_s": -0.13, "Vzz_1e21_V_per_m2": 1.53, "asymmetry": 0.56, "Vzz_axis": "towards a neighbouring S", "contact_hyperfine_field_T": null}}}, "ground_state": {"method": "r²SCAN+rVV10", "program": "dft", "energy_above_hull_meV_per_atom": 36, "magnetic_order": "antiferromagnetic"}, "notes_on_the_results": {"notes": ["At Sn the calculation gives a contact hyperfine field of zero.", "By Löwdin's projections, Sn's valence shell holds 1.87 s and 1.61 p electrons, of which the p orbital along the axis of Vzz holds 0.53 electrons, and the two across it 0.54 each on average. These counts move charge from anions to cations, so they compare only between sites with like neighbours, and to about 0.03 electron. In our tests an imbalance of under 0.2 electron followed the gradient poorly. In a few test crystals an s electron was worth about +3.6 mm/s of shift, and a p electron −0.4."]}, "run_times": {"this_property": ["r²SCAN+rVV10 single point with electric field gradients (16 atoms, 100 k-points, spin-polarised): 66 s on 16 vCPUs (Intel Xeon).", "r²SCAN+rVV10 single point (16 atoms, 100 k-points, spin-polarised): 80 s on 16 vCPUs (Intel Xeon).", "Together these used 39 vCPU-minutes."]}}